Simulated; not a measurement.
{"formula": "KFeO2", "space_group": "Pbca", "property": "Bader charges", "method": {"name": "r²SCAN+U (U = 2.5 eV on Fe), with Bader's analysis of the density", "program": "our DFT code", "known_error": "In our tests on over 100 crystals, our DFT code's and VASP's mean charges of an element differed by 0.01 e in the median, and by about 0.3 e at most, in perchlorates, where our DFT code's match a calculation with all the electrons."}, "notes": ["A Bader charge is not an oxidation state: in a salt it's usually smaller, and in an alloy it also counts how the atoms share the space.", "Our own script averages the atoms' charges, and gives any maximum of the density on a bond between two like atoms of a non-metal or metalloid to those atoms.", "The remaining notes are on the crystal's structure and ground state.", "In our tests on oxides, the gap in r²SCAN with a U missed measured ones by 0.5 eV on average, and was about as often too wide as too narrow.", "r²SCAN+U can choose the wrong magnetic order, or give one to a crystal that really has none."], "values": {"mean_charges_e": {"K": 0.85, "Fe": 1.77, "O": -1.31}, "mean_basin_volumes_Å3": {"K": 19.1, "Fe": 9.8, "O": 16.8}}, "structure": {"cell": {"a": 5.59, "b": 11.221, "c": 15.939}, "sites": [["K", "8c", 0.2037, 0.2336, 0.1831], ["K", "8c", 0.2411, 0.0141, 0.5603], ["Fe", "8c", 0.22, 0.2357, 0.4349], ["Fe", "8c", 0.265, 0.5091, 0.8104], ["O", "8c", 0.0567, 0.5219, 0.2136], ["O", "8c", 0.0689, 0.6974, 0.0127], ["O", "8c", 0.1441, 0.5922, 0.3982], ["O", "8c", 0.1734, 0.167, 0.8415]], "relaxed_in": "r²SCAN+U (U = 2.5 eV on Fe)", "starting_structure": "a measured one from the Crystallography Open Database"}, "ground_state": {"method": "r²SCAN+U", "program": "our DFT code", "energy_above_hull_meV_per_atom": 0, "magnetic_order": "antiferromagnetic"}, "run_times": {"this_property": ["Our DFT code, r²SCAN+U single point with Bader charges (64 atoms, 48 k-points, spin-polarised): 4.2 min on 16 vCPUs (AMD EPYC)."]}}